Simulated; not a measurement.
{"formula": "Ni7B3", "space_group": "P6_3mc", "property": "surface energy and work function", "of": {"face": "(1 0 -1 1)", "terminations": ["B, with 3 Ni at 0.26 Å and 2 Ni at 0.37 Å beneath it as cut", "Ni, with Ni4B2 at 0.15 Å beneath it as cut"]}, "method": {"name": "r²SCAN on a slab", "program": "dft", "known_error": "In our r²SCAN tests, work functions were 0.2 eV too low on average and up to 0.7 (37 faces of 16 crystals), and five elements' mean surface energies within 21% of measurement; compounds' are untested."}, "notes": ["The slab has no spin, so any moment that Ni would take up at the face is left out.", "The surface stress is rough: in our test on one face of a metal, it went from 0.8 to 1.9 N/m with the mesh and the thickness.", "The cut breaks 54.8 Ni–Ni (2.40 to 2.65 Å) and 21.5 Ni–B (1.98 to 2.44 Å) bonds per nm², for the two new faces together.", "The slab's two sides differ, so its energy and stress are their means, and any pair of numbers is in the order of the terminations.", "The slab is bare and stoichiometric. A learned potential (PET-OMat) chose its cut and starting positions, from which r²SCAN relaxed it, with its middle held. A reconstruction may have been missed, and no other thickness was tried."], "values": {"mean_surface_energy_J_per_m2": 2.5, "work_function_eV": [4.89, 4.9], "mean_tensile_surface_stress_averaged_over_directions_N_per_m": 2.0, "outer_atoms_move_out_from_slab_middle_A": [{"B": -0.31}, {"Ni": -0.08}]}, "structure": {"cell": {"a": 6.914, "c": 4.32}, "sites": [["Ni", "2b", "1/3", "2/3", 0], ["Ni", "6c", 0.1238, 0.8762, 0.1956], ["Ni", "6c", 0.4561, 0.5439, 0.502], ["B", "6c", 0.189, 0.811, 0.7739]], "relaxed_in": "r²SCAN", "starting_structure": "a calculated one from the Open Quantum Materials Database", "slab": {"atoms": 60, "thickness_A": 10.5, "surface_cell": {"a": 6.91, "b": 8.15, "gamma": 64.9}}}, "ground_state": {"method": "r²SCAN", "program": "dft", "energy_above_hull_meV_per_atom": 15, "magnetic_order": "none"}, "notes_on_the_results": {"notes": ["Another cut of this face gives 2.59 J/m², as the mean of its two sides."]}, "run_times": {"this_property": ["The learned potential PET-OMat, first guess at the structure, which DFT may not use (20 atoms): 9 s on 4 vCPUs (AMD EPYC).", "The learned potential PET-OMat, screening and relaxations of candidate slabs, 4 runs: from 35 s (at most 112 atoms, 1 face) to 1.8 min (at most 112 atoms, 7 faces) on 16 vCPUs (AMD EPYC), summing to 4.8 min.", "r²SCAN relaxation in a fixed cell, 2 runs (cell with vacuum, 5 steps): 1.9 min (40 atoms, 54 k-points) and 4.7 min (60 atoms, 36 k-points) on 4 vCPUs.", "r²SCAN relaxation in a fixed cell, 3 runs (60 atoms, 36 k-points, cell with vacuum): from 52 s (6 steps) to 2.6 min (5 steps) on 16 vCPUs, summing to 4.8 min.", "r²SCAN single point, 6 runs: from 86 s (20 atoms, 1,024 k-points) to 4.2 min (60 atoms, 64 k-points, cell with vacuum) on 4 vCPUs, summing to 20 min.", "r²SCAN single point, 2 runs (60 atoms, 64 k-points, cell with vacuum): 65 s to 2.4 min each on 16 vCPUs (Intel Xeon).", "Together these used 5.3 vCPU-hours.", "These runs were for 5 cuts of its faces together."]}}